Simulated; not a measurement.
{"formula": "Sc3Cu3Bi4", "space_group": "I-43d", "property": "band gap under pressure", "method": {"name": "r²SCAN, from cells of slightly less and more volume with the shape and atoms relaxed, at 0 K", "program": "dft", "known_error": "In our tests of r²SCAN on nine mostly stiff crystals without moments, the gap's dE/d ln V was on average 1.0 eV from the measured one and its dE/dP 7 meV per GPa, though a soft crystal's error per GPa can be many times that."}, "notes": ["The remaining notes are on the crystal's structure and ground state.", "The ground state's band edges weren't searched for again with spin–orbit coupling, so its gap with that may be too wide. The ground state's two gaps alone don't show whether spin–orbit coupling has inverted the bands.", "With spin–orbit coupling a gap in r²SCAN is usually too narrow, unless the bands are inverted, so it needn't be nearer the real one than the gap without."], "caution": "Some of these results are doubtful; see the notes after them.", "structure": {"cell": {"a": 9.523}, "sites": [["Sc", "12a", 0.375, 0, 0.25], ["Cu", "12b", 0.875, 0, 0.25], ["Bi", "16c", 0.082, 0.082, 0.082]], "relaxed_in": "r²SCAN", "starting_structure": "a calculated one from the Alexandria database"}, "values": {"gap_slope_with_pressure_meV_per_GPa": 10.6, "gap_slope_with_log_volume_eV": -0.81, "least_direct_gap_slope_with_log_volume_eV": -1.44, "hydrostatic_bulk_modulus_GPa": 76.8}, "ground_state": {"method": "r²SCAN", "program": "dft", "energy_above_hull_meV_per_atom": 132, "band_gap_eV": 0.42, "band_gap_with_spin_orbit_eV": 0.24, "magnetic_order": "none"}, "notes_on_the_results": {"notes": ["With 2% less and more volume (steps of 0.02 in ln V), and the shape and atoms relaxed, the pressure changes by +1.61 and −1.46 GPa, which is a bulk modulus of 76.8 GPa.", "The r²SCAN gap changes by +15 meV when squeezed and by −17 meV when stretched, so dE/d ln V is −0.81 eV and dE/dP is 10.6 meV per GPa.", "The least direct gap changes by +28 meV when squeezed and by −29 meV when stretched, so its dE/d ln V is −1.44 eV and its dE/dP is 18.8 meV per GPa.", "A slope of under 1 eV in the volume is within the method's error, so even its sign is unsure.", "Spin–orbit coupling may invert the bands, and these values, which leave it out, could then be far off.", "The remaining notes are on the crystal's structure and ground state.", "In r²SCAN, a gap as narrow as this crystal's is often half the real one, or less."]}, "run_times": {"this_property": ["r²SCAN relaxation in a fixed cell, 3 runs (20 atoms, 5×5×5 k-mesh): from 8 s (1 step) to 34 s (3 steps) on 16 vCPUs, summing to 67 s.", "r²SCAN single point with band energies, 3 runs (20 atoms, 4×4×4 k-mesh, bands at 10 k-points): 44 to 47 s each on 4 vCPUs (Intel Xeon), summing to 2.3 min.", "Together these used 27 vCPU-minutes."]}}